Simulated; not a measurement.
{"material": "amorphous Si₇₀Al₂₂Zr₈ oxynitride with 44% N", "nominal_atomic_percent": {"Al": 8.63, "N": 26.74, "O": 34.03, "Si": 27.46, "Zr": 3.14}, "how_its_cells_were_made": "The learned potential PET-MAD-S 1.6 cooled 6 melts of about 99 atoms (starting temperature 3800 to 4200 K) at 83 to 92 K/ps, with its pressure corrected to DFT's, to 45% of their starting temperature, and then to 300 K in a few ps. VASP, in r²SCAN+rVV10 without spin, then relaxed each glass's atoms and volume at 0 K. Springs kept the hot anions from pairing. So fast a quench leaves more disorder than a real glass has, and the composition may really crystallise or unmix.", "cell": "Number 6 of 6. One cell's values scatter about the glass's.", "atoms_in_the_cell": {"Al": 8, "N": 26, "O": 33, "Si": 26, "Zr": 4}, "structure": {"method": "A learned potential's quench, last relaxed in r²SCAN+rVV10 by our DFT code.", "cubic_cell_side_angstrom": 10.48, "positions_angstrom": {"Al": [[4.67, 9.1, 3.15], [8.85, 0.15, 0.22], [9.42, 6.38, 2.62], [7.82, 7.76, 9.41], [4.78, 4.24, 1.08], [3.22, 4.54, 6.63], [8.37, 6.98, 6.27], [3.26, 8.11, 7.71]], "N": [[9.07, 9.15, 9.7], [7.1, 0.62, 10.37], [5.9, 0.0, 2.2], [6.63, 8.27, 0.28], [1.46, 2.64, 9.31], [3.12, 4.39, 0.07], [3.92, 6.09, 5.83], [4.76, 9.76, 4.88], [8.02, 6.05, 1.57], [3.92, 1.6, 9.28], [1.06, 0.13, 3.04], [7.54, 9.74, 4.36], [5.85, 7.68, 2.84], [3.99, 3.62, 7.92], [2.01, 7.86, 6.3], [10.1, 0.61, 5.04], [6.46, 2.69, 8.6], [4.98, 1.93, 3.96], [9.89, 1.6, 10.2], [6.67, 7.42, 5.43], [1.93, 0.21, 0.29], [3.79, 4.09, 2.59], [7.87, 8.24, 7.56], [1.27, 5.11, 2.38], [5.55, 2.6, 1.06], [7.89, 5.88, 9.29]], "O": [[0.04, 9.31, 7.46], [0.83, 2.9, 4.19], [4.55, 9.83, 10.43], [8.31, 5.19, 6.06], [0.91, 5.76, 9.7], [5.87, 5.58, 0.69], [3.43, 1.18, 2.13], [8.72, 10.31, 2.09], [3.22, 6.77, 8.86], [10.24, 1.77, 7.4], [4.99, 1.17, 6.65], [8.54, 7.66, 3.42], [7.79, 3.52, 0.15], [2.94, 9.65, 8.4], [2.55, 6.89, 0.94], [2.73, 7.15, 3.63], [3.47, 3.56, 5.23], [6.01, 4.33, 4.22], [8.18, 2.54, 5.99], [7.74, 1.97, 3.32], [9.55, 4.86, 3.68], [9.82, 7.9, 5.43], [5.0, 8.11, 7.22], [9.77, 4.06, 8.42], [6.02, 5.54, 7.28], [10.23, 6.61, 7.48], [3.22, 9.12, 2.23], [1.64, 4.74, 7.39], [1.41, 2.66, 1.47], [2.55, 1.04, 5.15], [8.24, 0.19, 7.14], [0.35, 7.53, 2.53], [1.33, 5.52, 4.99]], "Si": [[1.1, 1.23, 4.37], [7.44, 0.39, 3.03], [4.2, 0.88, 5.12], [0.7, 4.49, 3.9], [10.35, 2.52, 8.81], [9.01, 9.42, 8.06], [0.41, 7.96, 6.68], [2.36, 10.44, 1.95], [7.59, 5.12, 0.25], [3.3, 0.06, 9.67], [0.42, 5.3, 8.22], [2.35, 3.96, 1.69], [1.05, 1.67, 0.2], [1.8, 6.78, 2.36], [6.69, 2.27, 10.28], [6.07, 9.88, 0.48], [5.38, 6.7, 6.37], [4.93, 2.2, 8.0], [7.06, 8.07, 3.94], [9.19, 1.27, 6.3], [3.05, 3.11, 9.21], [2.49, 6.02, 10.05], [2.51, 6.7, 5.17], [6.53, 7.04, 1.43], [4.98, 1.52, 2.27], [4.52, 3.59, 4.05]], "Zr": [[6.35, 9.54, 6.29], [7.53, 4.43, 7.86], [9.88, 9.41, 3.73], [7.86, 3.7, 4.4]]}}, "density": {"method": "The volume that VASP's r²SCAN+rVV10 gave after the learned potential's quench.", "known_error": "It was 4% from the measured density (root mean square) in 45 oxide glasses and dense films.", "g_per_cm3": 3.18}, "thermal_conductivity": {"method": "Calculated by the harmonic theory of Allen and Feldman, in r²SCAN+rVV10 without spin, by our plane-wave PAW DFT code. That relaxed the cell's atoms again at its volume, to 0.003 eV/Å, and found its force constants by perturbation theory, at 500 eV and Γ. They were interpolated to 4×4×4 wavevectors, with the long-ranged forces of the Born charges. A mode's diffusivity sums its couplings to the others by the heat flux, and we gave that sum's delta function a Gaussian's standard deviation of 1.7 meV, which is four spacings of the lower half of the modes. The modes have Bose–Einstein statistics, and the structure is frozen at every temperature. Anharmonicity, the long free paths of sound waves, any electrons' heat and a film's interfaces are left out.", "known_error": "It usually reads low, and it failed its check on films. For about 55 bulk oxide glasses at room temperature, it gave a median 0.8 of the measured value, and 0.65 to 1.1 for eight in ten. About a quarter of those were measured as diffusivities, which we multiplied by our own heat capacities. For 19 oxide and nitride films the median was 0.8 too, but that range was 0.5 to 1.6, and it predicted the changes between one laboratory's films no better than assuming none. In–Zn and In–Ga–Zn oxides read 0.45 to 0.75, and no oxide of Hf or Zr could be checked. Other temperatures are nearly unchecked, and the cold values can be much lower still, as Si₃N₄'s was at 100 K.", "cautions": ["Some of these results are doubtful; see the notes after them."], "at_300_k_w_per_m_k": 1.08, "along_x_y_and_z_at_300_k_w_per_m_k": [1.02, 1.09, 1.12], "by_temperature_w_per_m_k": {"100 K": 0.454, "150 K": 0.684, "200 K": 0.854, "250 K": 0.981, "300 K": 1.08, "400 K": 1.21, "500 K": 1.28, "600 K": 1.33}, "notes_on_the_results": {"cautions": ["In this cell, halving or doubling the Gaussian changes the value at 100 K by 12%."]}}, "dielectric_response": {"method": "Perturbation theory in r²SCAN+rVV10 by our DFT code, on a shifted 2×2×2 mesh, with the ions' part from the harmonic modes at Γ. One soft mode can dominate that part in a cell.", "known_error": "These weren't themselves checked against measurements. In 356 oxide cells both constants were a median 2% above those of a method in VASP, whose static constant erred by about 25% against measured oxides. That one was 1.6 to 1.8 times too high for five of nine films with much La or Zr, and only 0.4 to 0.6 of the four highest measured constants, those of Nb₂O₅, SrTa₂O₆, LaLuO₃ and a bismuth borate.", "electronic_dielectric_constant": 3.43, "static_dielectric_constant": 8.16, "mean_born_charges_e": {"Al": 2.82, "N": -2.29, "O": -1.99, "Si": 3.25, "Zr": 4.47}}, "run_times": ["r²SCAN+rVV10 relaxation, perturbation theory with a field and Allen–Feldman sums in our DFT code (97 atoms): 389 s on 16 vCPUs (AMD EPYC)."]}